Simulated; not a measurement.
{"formula": "YbSnI4", "space_group": "P2/m", "property": "relaxed structure and formation energy", "method": {"name": "r²SCAN+rVV10", "program": "our DFT code", "known_error": "On layered crystals in our tests, it missed measured formation enthalpies by 0.08 eV per atom and volumes by 1.9% on average. Its competing phases and elements may have used any of our builds. Put on one zero, their energies agreed within 0.13 meV per atom in nine of ten, but about one magnetic run in fifty ended in another state."}, "notes": ["A learned potential took the relaxation's first steps, and DFT finished it. No distortion of lower symmetry was looked for, except any that an order of spins or orbitals brings, so the crystal may be unstable against one.", "The values with spin–orbit coupling rest on a further run, with no atom moved. All the others leave it out. In our tests on six compounds, our DFT code and VASP differed by 0.01 eV per atom on average in the coupling's effect on the formation energy.", "The hull is built from a list of measured and predicted phases of these elements, in the same method. Most of those were relaxed by a learned potential and then loosely by DFT, which in a few left the potential's cell as it was.", "A label such as I1 counts that element's sites, in the structure's order.", "The formation energy is relative to fcc Yb, grey Sn and solid I₂.", "r²SCAN binds trivalent Yb too weakly, by about 0.6 eV for each Yb atom beyond its usual error, and divalent YbCl₂ by 0.4, in our tests against measurement.", "Its two gaps alone don't show whether spin–orbit coupling has inverted the bands.", "With spin–orbit coupling a gap in r²SCAN+rVV10 is usually too narrow, unless the bands are inverted, so it needn't be nearer the real one than the gap without."], "caution": "Some of these results are doubtful; see the notes after them.", "structure": {"cell": {"a": 6.968, "b": 4.436, "c": 7.77, "beta": 90.44}, "sites": [["Yb", "1a", 0, 0, 0], ["Sn", "1f", 0, 0.5, 0.5], ["I", "2m", 0.2616, 0, 0.3255], ["I", "2n", 0.2566, 0.5, 0.8407]], "relaxed_in": "r²SCAN+rVV10", "before_relaxation": {"source": "a calculated one from the Open Quantum Materials Database", "space_group": "P2/m", "cell": {"a": 7.532, "b": 4.548, "c": 7.934, "beta": 90.34}, "sites": [["Yb", "1a", 0, 0, 0], ["Sn", "1f", 0, 0.5, 0.5], ["I", "2m", 0.239, 0, 0.3271], ["I", "2n", 0.2344, 0.5, 0.8392]]}}, "values": {"formation_energy_eV_per_atom": -1.136, "energy_above_hull_meV_per_atom": 0, "cohesive_energy_eV_per_atom": 3.06, "band_gap_eV": 0.55, "gap_is_direct": true, "least_direct_gap_eV": 0.55, "density_g_per_cm3": 5.53, "volume_Å3_per_atom": 40.03, "magnetic_order": "none", "formation_energy_with_spin_orbit_eV_per_atom": -1.1, "band_gap_with_spin_orbit_eV": 0.18, "least_direct_gap_with_spin_orbit_eV": 0.18, "dimensions_of_bonding": 2, "is_polar": false, "nearest_neighbours_Å": {"Yb–I": 3.11, "Sn–I": 3.18}, "neighbours": {"Yb": "6 I at 3.11 Å [YbI₆ octahedron]", "Sn": "6 I at 3.18 Å [SnI₆ octahedron]", "I1": "1 Yb at 3.11 Å and 2 Sn at 3.18 Å", "I2": "2 Yb at 3.11 Å and 1 Sn at 3.18 Å"}, "lowest_mixture_of_other_formulas": [{"formula": "YbI2", "space_group": "P-3m1", "share_of_atoms": 0.5, "formation_energy_eV_per_atom": -1.744, "structure_is_from": "the Materials Project"}, {"formula": "SnI2", "space_group": "P3m1", "share_of_atoms": 0.5, "formation_energy_eV_per_atom": -0.523, "structure_is_by_analogy": true}], "energy_above_that_mixture_meV_per_atom": -3}, "notes_on_the_results": {"notes": ["With a gap as narrow as this crystal's, r²SCAN+rVV10 can put the wrong valley lowest, as it does in Ge.", "Through its 6 I, Yb shares edges with 2 Yb and 4 Sn. Through its 6 I, Sn shares edges with 4 Yb and 2 Sn.", "The strongest bonds, judged by their lengths, form layers, and the shortest contact between those is I–I at 4.18 Å.", "Another structure of this formula, one from Alexandria in space group C2/m, is level with the crystal, and has nearly the same volume.", "No moments survive from a start with parallel spins.", "The band gap is direct, at a point near k = (0.17, 0, 0). The valence bands are as high at Γ, to within 0.01 eV. r²SCAN puts ytterbium's filled 4f states too high, so the real gap may be much wider than r²SCAN's. Here k is in the reciprocal axes of the conventional cell."]}, "run_times": {"relaxation_and_ground_state": ["The learned potential PET-MAD, first guess at the structure, which DFT may not use (6 atoms): 11 s on 4 vCPUs (AMD EPYC).", "Our DFT code, r²SCAN+rVV10 single point, 3 runs (6 atoms): from 11 s (48 k-points) to 28 s (192 k-points) on 4 vCPUs (Intel Xeon), summing to 58 s.", "Our DFT code, r²SCAN+rVV10 relaxation, 2 runs (6 atoms): 11 s (168 k-points, 2 steps) and 19 s (72 k-points, 7 steps) on 16 vCPUs (Intel Xeon).", "Our DFT code, r²SCAN+rVV10 single point with band energies (6 atoms, 90 k-points, bands at 164 k-points): 7 s on 16 vCPUs (AMD EPYC).", "Our DFT code, r²SCAN+rVV10 single point with band energies (6 atoms, 90 k-points, bands at 31 k-points): 20 s on 4 vCPUs (Intel Xeon).", "Our DFT code, r²SCAN+rVV10+SOC single point with band energies, 2 runs (6 atoms, 48 k-points): 12 s (bands at 12 k-points) and 13 s (with a search for the band edges over many further k-points) on 16 vCPUs (Intel Xeon).", "Together these used 22 vCPU-minutes."]}}